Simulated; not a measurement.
{"formula": "CaNi2Cu3", "space_group": "P6/mmm", "property": "optical response and colour of a metal", "method": {"name": "r²SCAN", "program": "dft", "known_error": "In our tests on 21 metals, its reflectance near 633 nm missed the measured one by 4 percentage points in the median, but by 19 to 28 in copper, TiN and AuAl₂, and in an earlier test by 38 in VN."}, "notes": ["The spectrum is that of independent particles, without local fields or spin–orbit coupling. The free electrons' damping isn't calculated, but taken as 0.1 eV. The transitions between bands are smeared by 0.1 eV, and their lifetimes, which would smooth peaks and dips, are left out.", "A reflectance is a flat surface's at normal incidence, and the colour is that of its mirror reflection in daylight. They and ε are means over polarisations. The film is free-standing and has that mean ε, and the sunlight is AM1.5G. The sphere is far smaller than the wavelength, and a value for a range is a mean over photon energy. The dip is the lowest clear local minimum from 390 to 750 nm, and its place is only rough.", "r²SCAN puts the filled d bands of Cu too high, so any transitions from them begin too low, in a true metal by some tenths of an eV.", "The lowest plasmon is taken as the first energy at which ε₁ rises through zero with an ε₂ under 2, or under 5 if that zero is sharp."], "values": {"unscreened_plasma_energy_of_free_electrons_eV": 4.54, "polarisation_of_plasmon_and_onset": "none, as they are those of the mean ε", "lowest_plasmon_eV": null, "interband_onset_eV": null, "reflectance_percent": {"450 nm": 58, "550 nm": 49, "633 nm": 57, "650 nm": 57}, "permittivity_at_633_nm": {"ε1": -5.0, "ε2": 16}, "dip_in_reflectance": {"wavelength_nm": 540, "reflectance_percent": 49}, "interband_ε2": {"0.5 eV": 71, "0.75 eV": 47, "1 eV": 35, "1.25 eV": 23, "1.5 eV": 17, "2 eV": 14, "3 eV": 12, "5 eV": 4.4}, "plasmonic_quality_−ε1/ε2_at_633_nm": 0.32, "colour_CIELAB": {"L*": 77, "a*": 6, "b*": -6, "C*": 8}, "sunlight_absorbed_by_an_opaque_piece_percent": 38, "daylight_through_a_10_nm_film_percent": 30, "width_of_hyperbolic_range_eV": 0.0, "absorption_of_a_small_sphere_in_water_um2_per_um3": {"400 to 700 nm": 17, "700 to 1350 nm": 6.1}, "mean_interband_ε2_from_800_to_2500_nm": 36}, "structure": {"cell": {"a": 4.955, "c": 3.959}, "sites": [["Ca", "1a", 0, 0, 0], ["Ni", "2c", "1/3", "2/3", 0], ["Cu", "3g", 0.5, 0, 0.5]], "relaxed_in": "r²SCAN", "starting_structure": "a calculated one from the Open Quantum Materials Database"}, "ground_state": {"method": "r²SCAN", "program": "dft", "energy_above_hull_meV_per_atom": 24, "magnetic_order": "none"}, "notes_on_the_results": {"notes": ["The free electrons' plasma energy is 4.54 eV (4.6 across c and 4.5 along c). The mean ε₁ first rises through zero at 7.92 eV, but with an ε₂ of 2.3 that is too damped to count as a plasmon. With such a loss a zero counts only if its width is under a fifth of its energy, and this one's width is more than that energy. The mean ε has no plasmon up to 24 eV. By axis, the lowest plasmons are: none under 8 eV (a zero at 2.13 eV is too damped) across c and 7.08 eV (a zero at 0.40 eV is too damped) along c.", "Up to 8 eV, the mean ε₂ of the transitions between bands has a local peak of 17 at 2.6 eV. It is already over 1 at 0.3 eV, the lowest energy that is looked at, so no onset is given.", "At 633 nm, by axis, ε is −2.1 + 15i across c and −11 + 17i along c. Depending on the polarisation, it reflects 52% across c and 66% along c, a contrast of 14 points.", "The absorption of a small sphere of it in water has no strong, clear peak between 0.5 and 5 eV, but rises to 104 μm² per μm³ by 5 eV. The sphere's plasmon needs ε₁ near −3.5 and a small ε₂.", "From 7.09 eV to 8 eV, the highest that is looked at, ε₁ is negative for one polarisation and positive for another, and that is the widest of several such stretches. But to count as hyperbolic it has to be larger in size than ε₂ in both, and no such range is 0.05 eV wide. Within that stretch it comes nearest at 7.34 eV, where ε is −0.46 + 2.6i across c and 0.28 + 1.5i along c."]}, "run_times": {"this_property": ["r²SCAN single point with independent-particle optics (6 atoms, 891 k-points, 42 empty bands): 5.1 min on 4 vCPUs (AMD EPYC 9R45)."]}}